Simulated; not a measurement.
{"formula": "YRhO3", "space_group": "Pnma", "property": "surface energy and band edges", "of": {"face": "(0 1 0)", "termination": "half a plane of Rh, with O at 0.47 Å beneath it as cut"}, "method": {"name": "r²SCAN on a slab, with HSE06 for the band edges that are marked so", "program": "dft", "known_error": "In our tests on ten faces, ionisation energies were on average 0.4 eV off in HSE06 and 0.8 in r²SCAN, and up to 1.1 and 1.7 too low (MgO), and seven faces' affinities 0.3 and 0.4 eV off on average, and up to 0.9 and 1.2; the surface energy is untested."}, "notes": ["The band edges are the crystal's own, and leave out the face's states in the gap.", "The cut leaves half of one plane on each side, and a face that ends in a whole plane can have very different values.", "The cut breaks 20.0 Rh–O (2.04 to 2.06 Å) and 13.3 Y–O (2.67 Å) bonds per nm², for the two new faces together.", "The slab is bare and stoichiometric. A learned potential (PET-OMat) chose its cut and starting positions, from which r²SCAN relaxed it, with its middle held. A reconstruction may have been missed.", "The remaining notes are on the crystal's structure and ground state.", "In our tests on compounds of Rh, Ir, Pd, Pt or Au with oxygen or a halogen, the gap in r²SCAN was typically 30 to 50% narrower than HSE06's, which may itself be too wide."], "caution": "Some of these results are doubtful; see the notes after them.", "values": {"surface_energy_J_per_m2": 2.34, "ionisation_energy_eV": 6.02, "electron_affinity_eV": 4.82, "ionisation_energy_hse06_eV": 6.94, "electron_affinity_hse06_eV": 4.31, "gap_at_face_eV": 0.75, "filled_surface_states_above_valence_top_eV": 0.13, "empty_surface_states_below_conduction_bottom_eV": 0.32, "tensile_surface_stress_averaged_over_directions_N_per_m": 0.4, "outer_atoms_move_out_from_slab_middle_A": {"Rh": -0.24}}, "structure": {"cell": {"a": 5.751, "b": 7.586, "c": 5.227}, "sites": [["Y", "4c", 0.0836, 0.25, 0.4705], ["Rh", "4a", 0, 0, 0], ["O", "4c", 0.4489, 0.25, 0.6317], ["O", "8d", 0.1907, 0.5615, 0.6775]], "relaxed_in": "r²SCAN", "starting_structure": "a calculated one from the Materials Project", "slab": {"atoms": 60, "thickness_A": 22.8, "surface_cell": {"a": 5.23, "b": 5.75, "gamma": 90.0}}}, "ground_state": {"method": "r²SCAN", "program": "dft", "energy_above_hull_meV_per_atom": 0, "magnetic_order": "none"}, "notes_on_the_results": {"notes": ["Another cut of this face, which the learned potential puts about as low or lower, wasn't calculated to the end or failed a check."]}, "run_times": {"this_property": ["The learned potential PET-OMat, first guess at the structure, which DFT may not use (20 atoms): 17 s on 4 vCPUs (AMD EPYC).", "The learned potential PET-OMat, screening and relaxations of candidate slabs, 4 runs (at most 128 atoms): from 1.7 min (1 face) to 13 min (14 faces) on 16 vCPUs (AMD EPYC), summing to 20 min.", "r²SCAN relaxation in a fixed cell, 6 runs (cell with vacuum): from 15 s (40 atoms, 9 k-points, 6 steps) to 42 s (40 atoms, 12 k-points, 6 steps) on 16 vCPUs, summing to 2.7 min.", "r²SCAN single point, 8 runs (cell with vacuum): from 18 s (40 atoms, 20 k-points) to 2.0 min (60 atoms, 110 k-points) on 16 vCPUs (AMD EPYC), summing to 4.8 min.", "r²SCAN single point, 5 runs: from 20 s (20 atoms, 150 k-points) to 71 s (40 atoms, 12 k-points, cell with vacuum) on 4 vCPUs, summing to 3.2 min.", "r²SCAN single point, 2 runs (20 atoms): 19 s (144 k-points) and 30 s (140 k-points) on 4 vCPUs (Intel Xeon).", "r²SCAN single point (20 atoms, 990 k-points): 25 s on 16 vCPUs (AMD EPYC).", "r²SCAN single point with band energies, 3 runs (60 atoms, cell with vacuum): from 43 s (24 k-points, bands at 22 k-points) to 52 s (20 k-points, bands at 22 k-points) on 16 vCPUs (AMD EPYC), summing to 2.4 min.", "r²SCAN single point with band energies, 2 runs (20 atoms, bands at 1 k-point): 13 s (36 k-points) and 20 s (90 k-points) on 4 vCPUs (Intel Xeon).", "HSE06 single point with band energies (20 atoms, 90 k-points, bands at 3 k-points): 33 s on 16 vCPUs (AMD EPYC).", "HSE06 single point, 3 runs (40 atoms, cell with vacuum): from 55 s (9 k-points) to 4.1 min (12 k-points) on 16 vCPUs, summing to 6.7 min.", "Together these used 10 vCPU-hours.", "These runs were for 4 cuts of its faces together."]}}